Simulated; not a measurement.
{"property": "core-level binding energies and their shifts (XPS)", "surface": "bare GaAs(110)", "species": "AcOH (acetic acid), adsorbed whole. 1 of its O is bonded to 1 Ga of the surface.", "structure_from": "r²SCAN+rVV10 in our DFT code relaxed it, after a search with a learned potential. It's the lowest structure found in which the adsorbate stays whole, and its reactions, which may lead lower, weren't searched for. In that functional it lies at -1.10 eV from the clean slab and the free adsorbate.", "series": ["Core levels after adsorption of AcOH on the bare (110) faces of zinc-blende semiconductors, changing the compound"], "slab": "The slab was cut from the bulk crystal, with 5 atomic layers and a bare, relaxed back. The lowest 2 are held. Here its cell has 30 Ga, 30 As, 2 C, 2 O and 4 H in all, on 1.35 nm², which makes 0.74 of the added species per nm².", "definition": "A binding energy is the energy that takes one electron out of that atom's core shell, with the other electrons relaxed and the nuclei held, as in the main line of an X-ray photoelectron spectrum (XPS). It counts from the clean face's vacuum level, with the substrate's own lines held where they are on the clean face, as spectra are aligned in practice. A measured spectrum counts from the sample's Fermi level, and so lies several eV lower, so it's the distances between the lines here, the substrate's included, that compare with one. A shift is this line less the other, so that a positive one is a higher binding energy. Its initial-state part is the change in the depth of the shell's Kohn–Sham level without a hole, and its final-state part is the rest, which is negative where the hole is better screened. Satellites, multiplets and vibrations are left out.", "method": "Plane-wave PAW DFT in VASP 6.6.1, in r²SCAN, HSE06 and PBEsol, all on that one structure, with a cutoff of 450 eV, real-space projectors, Gaussian smearing of 0.05 eV, a shifted 2×2 mesh, and the Coulomb kernel cut off across the vacuum. The PAW files are Ga_d, As_GW, C, O and H. Each energy is the difference of two self-consistent total energies, with and without the hole (ΔSCF). The hole is spherical and has no spin, and the rest of the core is frozen. The runs have no spin. The electron leaves the slab. Our own classical correction turns the thin slab, with a hole in every cell, into a thick solid with one hole. It treats the hole as a charge in a layered dielectric (after Komsa and Pasquarello, Phys. Rev. Lett. 110, 095505, 2013), whose permittivity is the slab's own answer to a field in r²SCAN. With a hole the bands' fillings are held, with few or no empty bands, so VASP's warnings of too few bands and of their order are expected. The energy is minimised until a step gains under 3 meV, or for at most 16 steps (twice, if those still gain over 30), in PBEsol from the ground state's orbitals, and then in each other functional from the last one's. That aims at the state which grows out of the ground state, though where the hole pulls an empty level down, electrons can drift into it. HSE06 took one point of that mesh, plus r²SCAN's change from there to the whole mesh. Charges are Bader's, from critic2, and count the hole's own. They're only a rough guide to a shift, since a hole makes its atom's basin swell, and the border between two atoms of one element moves easily. So a species' gain of Bader electrons overstates what the hole draws from the slab, most of all where its atom is bonded to the surface. A bond here is a distance within about 0.4 Å of the sum of two covalent radii.", "scale": "The calculation gives only differences, so each functional is made to match one measured line of each element, which no shift depends on: O 1s at 539.9 eV in H2O gas (as given by Ozaki et al., 2016); C 1s at 290.84 eV in CH4 gas (as given by Wang and Chong, 2025); Ga 2p3/2 at 1116.4 eV from the Fermi level in gallium (as given by the X-Ray Data Booklet), with HSE06 made to match r²SCAN on GaMe3 gas instead; As 3d5/2 at 41.7 eV from the Fermi level in arsenic (as given by the X-Ray Data Booklet), with HSE06 made to match r²SCAN on AsH3 gas instead. ", "known_errors": "Our lab check was on bare and ended faces of Si, Ge, diamond and SiC, small organic molecules on Si and Ge, and bare III–V faces. r²SCAN missed 31 measured shifts between two lines of one element in one sample by 0.12 eV on average, or 25% of their mean size (HSE06 by 0.12 eV and PBEsol by 0.14 eV), and by 0.6 at most, and had the right sign in 24 of the 25 of 0.2 eV or more. It missed 6 distances between lines of unlike elements by 0.17 eV on average, or 0.06% (HSE06 by 0.16 eV and PBEsol by 0.24 eV), and by 0.3 at most. In a change of those from one species or surface to another it missed by 0.23 eV, or 25% of the changes' mean size. That met our own marks. It had no case like this one, with such a species on this sort of substrate, so these values' errors may be larger. The scale of Ga and As is set in a metallic crystal, and carries over to other materials less well. On such scales r²SCAN's binding energies of gases were off from measurements by -0.1 to +0.1 eV for Sn, -1.2 to -0.3 eV for Ti, -1.1 to -0.3 eV for Cr, +0.3 to +0.4 eV for Fe and +0.2 to +0.9 eV for Co (at most 0.3%), and no other element was tested. A distance between such a line and another element's has that error too, and shifts between like compounds should be surer. On the molecules by which we chose the PAW files, r²SCAN's shifts differed on average from those of all-electron PySCF, whose whole core relaxes, by 0.03 eV for O (2%; 8 molecules; 0.05 eV in the final-state part alone), 0.05 eV for C (1%; 10 molecules; 0.03 eV in the final-state part alone), 0.04 eV for Ga (2%; 4 molecules; 0.29 eV in the final-state part alone) and 0.07 eV for As (3%; 3 molecules; 0.03 eV in the final-state part alone). In tests on a few insulators and semiconductors, a line moved by 0.03 eV on average and 0.16 at most with the holes twice as far apart, at the same coverage (21 holes, in PBEsol); by 0.03 eV on average and 0.10 at most with a thicker slab (9 holes, in PBEsol); by 0.01 eV on average and 0.08 at most with a finer k-mesh (15 holes, in PBEsol); by 0.03 eV on average and 0.13 at most with a cutoff of 600 eV and exact projectors (9 holes, in r²SCAN). Between our thin slabs of one compound, the distance of the substrate's own lines from each other varies by up to about 0.4 eV (0.7 in SrTiO₃). No shift of a surface species from a free molecule was checked against measurements, and such a one also has the error of the face's vacuum level. The lines are for this coverage, and include the field of the species in the other cells. In three PBEsol tests outside metals, a quarter of the coverage moved a line by 0.14 to 0.37 eV, or 14 to 27% of the species' change to the vacuum level. A line also depends on its structure: bonds 0.02 Å shorter moved one molecule's Hf 4f by 0.22 eV.", "substrate": {"about": "Its own lines are of a hole on one atom near the clean slab's middle, which is only 4 Å under its outermost atoms, moved by their initial-state shifts to the mean of that element's atoms there.", "binding_energy_eV": {"Ga 2p3/2": {"r²SCAN": 1121.82, "HSE06": 1121.84, "PBEsol": 1121.66}, "As 3d5/2": {"r²SCAN": 45.7, "HSE06": 45.74, "PBEsol": 45.76}}, "electronic_permittivity_in_the_slab's_middle_in_r²SCAN": 11.6, "change_of_the_vacuum_level_from_the_clean_face's_in_r²SCAN_eV": -0.58}, "lines": [{"line": "O 1s", "atom": "O1", "which_is": "O in AcOH, bonded to C, and to Ga of the surface", "atoms_like_it_with_itself": 1, "bond_lengths_ang": {"C": [1.24], "surface Ga": [2.04]}, "height_over_the_clean_face's_outermost_heavy_atom_ang": 1.0, "rerun": "So r²SCAN and HSE06 were run again from r²SCAN's own ground state, which stops sooner, with less of that transfer, and those are the values here. Where a transfer is real, the first value may be the better one. PBEsol's correction for the images takes the new dipole too. At first r²SCAN gave 537.82 eV.", "doubt": "Its energy was slow to settle, probably as electrons drifted into a level that the hole pulls down. So every functional's value may include some or all of that transfer, and a measured line may be split, or lie higher. ", "binding_energy_eV": {"r²SCAN": 537.9, "HSE06": 537.88, "PBEsol": 537.85}, "shifts": [{"from": "free AcOH's O bonded to C", "eV": {"r²SCAN": -0.29, "HSE06": -0.31, "PBEsol": -0.41}, "initial-state_part_in_r²SCAN_eV": 2.01, "final-state_part_in_r²SCAN_eV": -2.3}], "in_r²SCAN": {"bader_charge_without_and_with_the_hole_e": [-1.26, -0.74], "species'_gain_of_bader_electrons_with_the_hole": 0.23, "correction_for_the_hole's_images_already_included_eV": 2.42}}, {"line": "C 1s", "atom": "C2", "which_is": "C in AcOH, bonded to 2 O and C", "atoms_like_it_with_itself": 1, "bond_lengths_ang": {"O": [1.24, 1.31], "C": [1.48]}, "height_over_the_clean_face's_outermost_heavy_atom_ang": 2.0, "doubt": "Its energy was slow to settle, probably as electrons drifted into a level that the hole pulls down. So every functional's value may include some or all of that transfer, and a measured line may be split, or lie higher. ", "binding_energy_eV": {"r²SCAN": 293.64, "HSE06": 294.04, "PBEsol": 293.36}, "shifts": [{"from": "free AcOH's C bonded to 2 O and C", "eV": {"r²SCAN": -1.61, "HSE06": -1.43, "PBEsol": -1.81}, "initial-state_part_in_r²SCAN_eV": 1.76, "final-state_part_in_r²SCAN_eV": -3.37}], "in_r²SCAN": {"bader_charge_without_and_with_the_hole_e": [1.58, 0.39], "species'_gain_of_bader_electrons_with_the_hole": 0.67, "correction_for_the_hole's_images_already_included_eV": 2.18}}, {"line": "O 1s", "atom": "O3", "which_is": "O in AcOH, bonded to H and C", "atoms_like_it_with_itself": 1, "bond_lengths_ang": {"H": [0.99], "C": [1.31]}, "height_over_the_clean_face's_outermost_heavy_atom_ang": 2.5, "doubt": "Its energy was slow to settle, probably as electrons drifted into a level that the hole pulls down. So every functional's value may include some or all of that transfer, and a measured line may be split, or lie higher. ", "binding_energy_eV": {"r²SCAN": 538.98, "HSE06": 539.01, "PBEsol": 538.87}, "shifts": [{"from": "free AcOH's O bonded to H and C", "eV": {"r²SCAN": -1.16, "HSE06": -1.14, "PBEsol": -1.27}, "initial-state_part_in_r²SCAN_eV": 1.25, "final-state_part_in_r²SCAN_eV": -2.41}], "in_r²SCAN": {"bader_charge_without_and_with_the_hole_e": [-1.2, -0.73], "species'_gain_of_bader_electrons_with_the_hole": 0.34, "correction_for_the_hole's_images_already_included_eV": 2.42}}, {"line": "C 1s", "atom": "C4", "which_is": "C in AcOH, bonded to 3 H and C", "atoms_like_it_with_itself": 1, "bond_lengths_ang": {"H": [1.09, 1.09, 1.09], "C": [1.48]}, "height_over_the_clean_face's_outermost_heavy_atom_ang": 2.7, "binding_energy_eV": {"r²SCAN": 290.87, "HSE06": 290.91, "PBEsol": 290.74}, "shifts": [{"from": "free AcOH's C bonded to 3 H and C", "eV": {"r²SCAN": -0.71, "HSE06": -0.7, "PBEsol": -0.82}, "initial-state_part_in_r²SCAN_eV": 1.01, "final-state_part_in_r²SCAN_eV": -1.72}], "in_r²SCAN": {"bader_charge_without_and_with_the_hole_e": [0.05, -1.14], "species'_gain_of_bader_electrons_with_the_hole": 0.19, "correction_for_the_hole's_images_already_included_eV": 2.61}}, {"line": "Ga 2p3/2", "atom": "Ga5", "which_is": "surface Ga bonded to 3 As, and to O of the species", "atoms_like_it_with_itself": 1, "bond_lengths_ang": {"As": [2.44, 2.44, 2.45], "species O": [2.04]}, "height_over_the_clean_face's_outermost_heavy_atom_ang": -0.5, "binding_energy_eV": {"r²SCAN": 1122.01, "HSE06": 1122.04, "PBEsol": 1121.83}, "shifts": [{"from": "the substrate's own line", "eV": {"r²SCAN": 0.19, "HSE06": 0.2, "PBEsol": 0.18}, "initial-state_part_in_r²SCAN_eV": -0.21, "final-state_part_in_r²SCAN_eV": 0.4}], "in_r²SCAN": {"bader_charge_without_and_with_the_hole_e": [0.88, 0.85], "correction_for_the_hole's_images_already_included_eV": 2.1}}], "agreement_of_the_functionals": {"shifts_whose_sign_they_agree_on": 5, "shifts_whose_sign_they_disagree_on": 0, "their_mean_span": "0.15 eV, or 19% of the shifts' mean size"}, "clean_face's_top_atoms'_binding_energies_in_r²SCAN_eV": ["Ga bonded to 3 As, 0.7 Å deep: 1122.11"], "structure": {"about": "In Å, with z along the outward normal. The atoms with lines are numbered, and the rest of the species and the slab's nearest atoms follow.", "cell_ang": [[11.98, 0.0, 0.0], [0.0, 11.295, 0.0], [0.0, 0.0, 23.0]], "atoms": ["O1 0.00 0.00 0.00", "C2 -0.47 -0.49 1.03", "O3 0.07 -1.56 1.56", "C4 -1.66 0.04 1.75", "Ga5 -0.30 1.41 -1.44", "H -1.63 -0.24 2.80", "H -2.54 -0.42 1.30", "H -1.73 1.12 1.63", "H 0.76 -1.90 0.92", "As 1.69 -2.97 -1.02", "As -0.32 -0.25 -3.23", "As 1.68 2.76 -0.98", "As -2.31 2.73 -0.97", "As -2.31 -2.92 -1.00", "Ga -0.33 -4.14 -1.67"]}, "run_times": ["the ground state of a slab in VASP, in PBEsol and then r²SCAN, with its answer to a field (68 atoms): 603 s on 16 vCPUs (AMD EPYC).", "the ground state of a slab in VASP, in PBEsol and then r²SCAN and then HSE06 (68 atoms): 1,048 s on 16 vCPUs (Intel Xeon).", "a core hole of a slab in VASP, in PBEsol and then r²SCAN, 5 runs (68 atoms): 320 to 512 s each on 16 vCPUs (AMD EPYC, Intel Xeon).", "a core hole of a slab in VASP, in PBEsol and then r²SCAN and then HSE06, 5 runs (68 atoms): 724 to 1,215 s each on 16 vCPUs (AMD EPYC, Intel Xeon).", "a core hole of a slab in VASP, in r²SCAN, 2 runs (68 atoms): 405 to 558 s each on 16 vCPUs (AMD EPYC).", "a core hole of a slab in VASP, in r²SCAN and then HSE06, 2 runs (68 atoms): 951 to 977 s each on 16 vCPUs (Intel Xeon)."]}